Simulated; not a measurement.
{"formula": "Y3RuSi3", "space_group": "C2/m", "property": "magnetic moments under pressure", "method": {"name": "r²SCAN, from cells of slightly less and more volume with the shape and atoms relaxed, at 0 K", "program": "dft", "known_error": "In our tests of r²SCAN on three strongly magnetic metals, the net moment's fall with pressure was within 12% of the measured one in two of them, but three times too small in YFe₂, and in 29 crystals whose d ln m/d ln V was 1 or more, another meta-GGA found no magnetic order in half, and typically differed by a factor of two in the rest."}, "caution": "The crystal's structure or ground state is in some doubt; see the notes after the results.", "structure": {"cell": {"a": 10.62, "b": 4.224, "c": 13.585, "beta": 111}, "sites": [["Y", "4i", 0.0213, 0, 0.3761], ["Y", "4i", 0.103, 0, 0.9209], ["Y", "4i", 0.2452, 0, 0.2279], ["Ru", "4i", 0.2525, 0, 0.5857], ["Si", "4i", 0.3601, 0, 0.4571], ["Si", "4i", 0.3901, 0, 0.9251], ["Si", "4i", 0.4475, 0, 0.7614]], "relaxed_in": "r²SCAN", "starting_structure": "a calculated one from the Alexandria database"}, "values": {"log_moment_slope_with_log_volume": -0.5, "hydrostatic_bulk_modulus_GPa": 103}, "ground_state": {"method": "r²SCAN", "program": "dft", "energy_above_hull_meV_per_atom": 0, "magnetic_order": "ferromagnetic", "kind_of_order_is_decided_in_this_method": false}, "notes_on_the_results": {"notes": ["With 2% less and more volume (steps of 0.02 in ln V), and the shape and atoms relaxed, in the same magnetic order, the pressure changes by +2.14 and −1.96 GPa, which is a bulk modulus of 103 GPa. Each 1% of volume changes a by 0.40%, b by 0.28% and c by 0.32%, and the angles too.", "The integral of the spin density's size, which is 0.08 μB per atom, changes by +0.87% when squeezed and by −1.14% when stretched, so d ln m/d ln V is −0.50. The net moment changes by +0.004 and −0.005 μB per formula unit.", "The remaining notes are on the crystal's structure and ground state.", "Learned potentials relaxed some other structures of this formula and put them higher, and DFT didn't calculate them, so one may still be lower.", "The magnetic order is undecided, since the lowest states are too close to rank with confidence. DFT often gives a metal weak moments that the real one lacks, so this one's may not be real."]}, "run_times": {"this_property": ["r²SCAN relaxation in a fixed cell, 7 runs (14 atoms, 400 k-points, spin-polarised): from 72 s (4 steps) to 2.0 min (5 steps) on 16 vCPUs (AMD EPYC), summing to 12 min."]}}